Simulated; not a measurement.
{"formula": "Sb3SeCl7", "space_group": "Cm", "property": "orbital make-up of the electronic states", "method": {"name": "r²SCAN+rVV10, with Löwdin's projections of the states", "program": "our DFT code", "known_error": "In our tests on 61 crystals, our DFT code and VASP agreed within 0.05 eV on a centre and 1 point on a share nine times in ten, but another choice of orbitals often changes a share by 10 to 60% of itself, and typically moves a centre by 0.1 eV, or by 0.3 for an early metal's d and 0.7 for a metal's p."}, "notes": ["Our DFT code projects the states on free atoms' orbitals, made orthogonal by Löwdin's method, and our own script averages over energy, so counts and shares are approximate.", "A shell's centre is the mean energy of the middle 80% of its filled states, over all its element's atoms, and its marks are the means around their 10% and 90% points. Its count includes its share of the bonds, so a formally empty shell has one too.", "Energies are from the valence-band top, and states are counted down to −17 eV. A shell may have gaps between its marks, so its centre is a mean and needn't be a level. Weight in a distant band can pull a mark far out, and the centre too.", "The shares of the highest filled and the lowest empty state are means over any states that are degenerate with them. Those within 0.3 eV can differ, since a flatter band nearby can outweigh that state.", "The rest of the states lies in shells that aren't named, such as most elements' outer s, or in no orbital, as between the atoms.", "These states are calculated without spin–orbit coupling, which would split Sb 5p and Se 4p.", "The remaining notes are on the crystal's structure and ground state.", "The gap of a halide in r²SCAN+rVV10 is typically 25 to 35% too narrow, by our tests."], "values": {"filled_shells": {"Sb 5s": {"electrons_per_atom": 1.9, "centre_eV": -7.45, "lower_mark_eV": -12.5, "upper_mark_eV": -0.6}, "Sb 5p": {"electrons_per_atom": 2.1, "centre_eV": null, "lower_mark_eV": null, "upper_mark_eV": -1.5}, "Se 4p": {"electrons_per_atom": 4.4, "centre_eV": -1.92, "lower_mark_eV": -5.5, "upper_mark_eV": -0.3}, "Cl 3p": {"electrons_per_atom": 5.4, "centre_eV": -2.53, "lower_mark_eV": -4.5, "upper_mark_eV": -1.2}}, "shares_within_0.3_eV_of_the_valence_band_top_percent": {"Cl 3p": 47, "Se 4p": 28, "Sb 5s": 16, "Sb 5p": 7, "the rest": 1}, "shares_within_0.3_eV_of_the_conduction_band_bottom_percent": {"Sb 5p": 66, "Cl 3p": 15, "Se 4p": 5, "Sb 5s": 1, "the rest": 12}, "shares_of_the_highest_filled_state_percent": {"Cl 3p": 48, "Se 4p": 28, "Sb 5s": 16, "Sb 5p": 6, "the rest": 1}, "shares_of_the_lowest_empty_state_percent": {"Sb 5p": 66, "Cl 3p": 14, "Se 4p": 3, "Sb 5s": 2, "the rest": 15}}, "structure": {"cell": {"a": 11.777, "b": 7.853, "c": 9.4, "beta": 128.23}, "sites": [["Sb", "2a", 0, 0, 0], ["Sb", "4b", 0.2496, 0.2473, 0.4786], ["Se", "2a", 0.0357, 0, 0.3062], ["Cl", "2a", 0.448, 0, 0.6231], ["Cl", "2a", 0.556, 0, 0.3222], ["Cl", "2a", 0.9663, 0, 0.6316], ["Cl", "4b", 0.2517, 0.2589, 0.2255], ["Cl", "4b", 0.3233, 0.2744, 0.8812]], "relaxed_in": "r²SCAN+rVV10", "starting_structure": "a calculated one from the Alexandria database"}, "ground_state": {"method": "r²SCAN+rVV10", "program": "our DFT code", "energy_above_hull_meV_per_atom": 61, "magnetic_order": "none"}, "notes_on_the_results": {"notes": ["Part of Sb 5p lies far down, among the s bands, which pull its lower mark down to −14.0 eV, and can pull its centre too, which comes out at −4.63 eV, so neither is given as a value."]}, "run_times": {"this_property": ["Our DFT code, r²SCAN+rVV10 single point with density of states (11 atoms, 5×5×5 k-mesh, 10×10×10 k-mesh for the density of states): 2.1 min on 16 vCPUs (Intel Xeon)."]}}